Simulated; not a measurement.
{"formula": "MnGe3I8", "space_group": "R-3m", "property": "one free layer's structure and bands, and the energy to peel it off the crystal", "method": {"name": "r²SCAN+U+rVV10 (U = 1.7 eV on Mn), with HSE06 for the gap that is marked so", "program": "dft", "known_error": "Layers with moments or a Hubbard U are all but untested against measurement, and in our tests of r²SCAN+rVV10 on others its exfoliation energies lay within the wide scatter of measurements for three crystals and 35% under the one measurement for a fourth, the gaps of 11 monolayers were on average a fifth narrower than tunnelling spectra give on a substrate (which itself narrows them), and the ionisation energies of three dichalcogenides were within 0.15 eV of the usual values on a substrate, so that with the narrow gaps their affinities came out 0.4 to 0.6 eV too large, while wide-gap BN's ionisation energy was 1.5 eV too small. Those tests were all without HSE06."}, "notes": ["The gap is called direct or indirect in the zone of the layer's magnetic cell.", "X lies along the layer's a, and Y along its b.", "The layer's gap and levels depend on the Hubbard U, and on the program: in our tests on three such layers, two programs' gaps differed by 0.03 to 0.5 eV.", "The layer's other figures leave out spin–orbit coupling.", "The free layer keeps the order of spins that it has within the crystal, and no other was tried.", "The shortest contact between the crystal's layers is I–I.", "The layer was relaxed with about 14 Å of vacuum between its images, keeping its symmetry, and wasn't tested for distortions or unstable vibrations. Its cell is converged to about 0.3% by its stress, with any steps made between relaxations in fixed cells.", "The space group and the ground state are the bulk crystal's, as are the sizes of the errors in the later notes, though their warnings about the method hold for the layer too.", "The remaining notes are on the crystal's structure and ground state.", "In our tests on five chlorides and bromides, the gap in r²SCAN with a U was up to 1.5 eV too narrow.", "r²SCAN+U+rVV10 can choose the wrong magnetic order, or give one to a crystal that really has none."], "caution": "Some of these results are doubtful; see the notes after them.", "values": {"exfoliation_energy_meV_per_Å2": 13.1, "exfoliation_energy_meV_per_atom": 67, "exfoliation_energy_from_a_better_stacking_meV_per_Å2": 13.3, "layer_band_gap_eV": 2.59, "layer_gap_is_direct": false, "layer_least_direct_gap_eV": 2.76, "layer_valence_top_at": "X", "layer_conduction_bottom_at": "Γ", "layer_band_gap_hse06_eV": 2.99, "layer_band_gap_with_spin_orbit_eV": 2.49, "layer_ionisation_energy_eV": 6.03, "layer_electron_affinity_eV": 3.44, "layer_magnetic_order": "antiferromagnetic", "layer_thickness_between_outermost_nuclei_Å": 3.52, "layer_strain_when_freed_percent": 0.0, "layer_spacing_in_the_crystal_Å": 6.91, "shortest_contact_between_layers_Å": 4.18}, "structure": {"free_layer": {"layer_group_in_its_standard_setting": "p-3m1", "cell": {"a": 8.417, "b": 14.575, "gamma": 90.0}, "columns": ["element", "x", "y", "height_Å", "moment_within_its_sphere_μB"], "atoms": [["Mn", 0.0, 0.0, 0.0, -4.63], ["Mn", 0.5, 0.5, 0.0, 4.63], ["Ge", 0.0, 0.5, 0.0, 0.0], ["Ge", 0.25, 0.25, 0.0, 0.0], ["Ge", 0.25, 0.75, 0.0, 0.0], ["Ge", 0.5, 0.0, 0.0, 0.0], ["Ge", 0.75, 0.25, 0.0, 0.0], ["Ge", 0.75, 0.75, 0.0, 0.0], ["I", 0.0, 0.3333, -1.759, 0.0], ["I", 0.5, 0.8333, -1.759, 0.0], ["I", 0.0, 0.8371, -1.712, -0.02], ["I", 0.2444, 0.0815, -1.712, -0.02], ["I", 0.2556, 0.5815, -1.712, 0.02], ["I", 0.5, 0.3371, -1.712, 0.02], ["I", 0.7444, 0.5815, -1.712, 0.02], ["I", 0.7556, 0.0815, -1.712, -0.02], ["I", 0.0, 0.1629, 1.712, -0.02], ["I", 0.2444, 0.9185, 1.712, -0.02], ["I", 0.2556, 0.4185, 1.712, 0.02], ["I", 0.5, 0.6629, 1.712, 0.02], ["I", 0.7444, 0.4185, 1.712, 0.02], ["I", 0.7556, 0.9185, 1.712, -0.02], ["I", 0.0, 0.6667, 1.759, 0.0], ["I", 0.5, 0.1667, 1.759, 0.0]], "relaxed_in": "r²SCAN+U+rVV10 (U = 1.7 eV on Mn)"}, "bulk_crystal": {"cell": {"a": 8.416, "c": 20.736}, "sites": [["Mn", "3a", 0, 0, 0], ["Ge", "9e", 0.5, 0, 0], ["I", "6c", 0, 0, 0.2487], ["I", "18h", 0.163, 0.837, 0.0825]], "relaxed_in": "r²SCAN+U+rVV10 (U = 1.7 eV on Mn)", "starting_structure": "a calculated one from the Alexandria database"}}, "ground_state": {"method": "r²SCAN+U+rVV10", "program": "dft", "energy_above_hull_meV_per_atom": 3, "magnetic_order": "antiferromagnetic"}, "notes_on_the_results": {"notes": ["By an estimate from runs of rigid layers, the crystal would gain 0.2 meV/Å² by sliding its layers to another stacking.", "Where the edges lie is less sure than the gap, since other valleys may come close.", "In HSE06, by the DFT code, at the same positions and without spin–orbit coupling, the layer's gap is 2.99 eV. The crystal's gap in HSE06 is 2.86 eV.", "In the DFT code's r²SCAN+U+rVV10, the layer's gap is 2.49 eV with spin–orbit coupling and 2.59 eV without. The run with the coupling was started with the spins along the layer's normal.", "The cell given is the layer's magnetic one, with 2 times the area of its chemical cell.", "The remaining notes are on the crystal's structure and ground state.", "The crystal's relaxation began in space group C2/m with 12 atoms in the primitive cell, and ended within 0.03 Å of the higher symmetry of space group R-3m.", "The spins lie 8.4 Å or more apart and hardly couple, so they would be paramagnetic at all but the lowest temperatures."]}, "run_times": {"this_property": ["r²SCAN+U+rVV10 single point, 9 runs (24 atoms, spin-polarised): from 12 s (6 k-points, cell with vacuum) to 33 s (24 k-points) on 16 vCPUs, summing to 3.7 min.", "r²SCAN+U+rVV10 relaxation in a fixed cell, 3 runs (24 atoms, 6 k-points, spin-polarised, cell with vacuum, 4 steps): 41 to 61 s each on 16 vCPUs (Intel Xeon), summing to 2.6 min.", "r²SCAN+U+rVV10 single point with band energies, 7 runs (24 atoms, spin-polarised, cell with vacuum): from 39 s (4 k-points, bands at 12 k-points) to 5.3 min (6 k-points, bands at 36 k-points) on 16 vCPUs, summing to 18 min.", "HSE06 single point with band energies, 2 runs (24 atoms, spin-polarised): 2.9 min (8 k-points, bands at 6 k-points) and 4.7 min (2 k-points, bands at 3 k-points, cell with vacuum) on 32 vCPUs (Intel Xeon).", "PBEsol+U single point, 2 runs (24 atoms, spin-polarised): 13 s (4 k-points) and 33 s (2 k-points, cell with vacuum) on 4 vCPUs.", "HSE06 single point, 2 runs (24 atoms, spin-polarised): 29 s (8 k-points) and 79 s (2 k-points, cell with vacuum) on 32 vCPUs (Intel Xeon).", "r²SCAN+U+rVV10+SOC single point with band energies (24 atoms, 4 k-points, bands at 12 k-points, cell with vacuum): 3.4 min on 16 vCPUs (Intel Xeon).", "Together these used 12 vCPU-hours."]}}